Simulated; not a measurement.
{"fragment": "SiH3SiH2", "formula": "Si2H5", "covered_by": "O*, 12 in the cell, or 11.8 a nm²", "face": "Ru(0001)", "about": "Part of a network of reactions for the thermal atomic layer deposition of Ru on itself. The slab was cut from the crystal at rev-vdW-DF2's lattice (a = 2.711, c = 4.276 Å), and is 6.4 Å thick, with its lowest 50% of atoms held. In rev-vdW-DF2's tests of this slab with Cl, CO and an adatom, a finer k-mesh than the energies' moved an energy of adsorption by up to 0.01 eV (0.5%), a wider cell (where the site was the same) by 0.01 eV (0.6%), and more held layers by 0.07 eV (3.3%), where the percentages are of those energies' mean size.", "method": "Plane-wave PAW DFT in our DFT code. rev-vdW-DF2 made the structures and vibrations, from starts that learned potentials proposed, and r²SCAN+rVV10, optB88-vdW and RPBE are single points on those structures. optB88-vdW is close kin to rev-vdW-DF2, so their agreement shows little. RPBE has no dispersion, so it binds large fragments too weakly, to the slab and to each other. A star marks what is adsorbed. Energies are electronic, with no zero-point energy unless they say so. PET-MAD ran with D3 dispersion. The slab is Ru64, with its lowest 32 atoms held, in a cell of 1.02 nm² by 25 Å, with a dipole correction. Its k-mesh is 2×2 shifted for structures and 3×3 shifted for energies, which are extrapolated from a Gaussian smearing of 0.2 eV. Each energy had a search for lower electronic states. rev-vdW-DF2's also tested for a magnet, and the other methods have spin only where it found one. In a bond or a structure the slab's atoms are marked (s) and the layer's (l), and z is from the slab's highest atom under the layer alone. Atoms count as bonded within 1.22 times the sum of their covalent radii plus 0.1 Å, and hollows of different stacking aren't told apart. Wavenumbers are with the slab held still, so by the reduced mass the stretch of a bond to one of its atoms is too low, by up to about half where that atom is much the lighter. The layer is held still too, so the stretch of a heavy atom's bond to one of its light atoms can be several times too low. The layer's copies are spectators, and whatever the equation names is added to them. Every structure has that same count, which stay whole on the slab but are arranged anew, and its energy is taken against the layer alone, as its own search arranged it, which needn't be the lowest way. What is added can squeeze the spectators into the rest of a small cell, which can cost more than on a wide face at this coverage. Only a metal atom that is added, bare or in a complex, may bond to spectators, and not if one of its ligands is their like. Any other bond to one counts as another species, and so as another step. Whether such a layer would form, or last at a process's temperature, isn't tested here.", "the_layer_alone_in_rev-vdW-DF2": {"copies_by_their_bonds": {"O to 3 Ru": 12}}, "known_errors": ["Against 9 binding energies of H, O and small molecules on Ru, Rh and Ir, derived from measurements, the mean absolute error was 0.33 eV (29% of the mean size) in rev-vdW-DF2, 0.49 (43%) in r²SCAN+rVV10, 0.33 (29%) in optB88-vdW and 0.29 (25%) in RPBE. In rev-vdW-DF2, all of them were too strong. RPBE's error is mostly that of NH₃ and two alkanes, which it binds too weakly or not at all. In rev-vdW-DF2, 7 differences between them of over 0.2 eV (0.61 on average) were 25% off, and 100% had the right sign. So rev-vdW-DF2 missed our pass mark (0.2 eV and 25%, with differences under 50% off and 85% right in sign). Trends between faces are barely tested. No measured case had a halogen, a precursor or a large ligand, or was on Mo or a compound.", "That check is of clean faces. Among spectators only two values were checked, water's binding among O on Ru and CO's barrier to burning among O on Rh (with 0.44 of a layer, against the measured 0.5), and the mean absolute error was 0.18 eV (20% of the mean size) in rev-vdW-DF2, 0.33 (37%) in r²SCAN+rVV10, 0.18 (21%) in optB88-vdW and 0.27 (30%) in RPBE. These are too few for a pass.", "A lower arrangement may exist. A fragment that is no step's reactant has seldom had such a start.", "Of 161 random states and tops on covered faces, a search twice as long from another seed found one lower by over 0.1 eV for 29 (18%), by 1.12 eV at most, and only a higher one for 25. It found one for 1 of the 2 that had none.", "In 14 random cases with no spin in the narrower cells, VASP's r²SCAN+rVV10 gave the saddles' heights over their two ends within 0.008 eV of this program's on average (1.0% of their mean size), and 0.04 eV at worst."], "search": "The learned potential PET-MAD relaxed 56 starts, and then 32 changes to the lowest. Some were set aside, as it bonded to a spectator (15 starts); it broke up (3 starts). Another learned potential relaxed the lowest again. DFT relaxed 5 of the proposed structures.", "reaction": "2 SiH4(g) → SiH3SiH2* + 1.5 H2(g)", "its_energy_eV": {"covered": {"rev-vdW-DF2": -0.97, "r²SCAN+rVV10": -1.22, "optB88-vdW": -0.88, "RPBE": 0.07, "range": "1.29 eV, 164% of their mean size (0.34 eV without RPBE)", "signs": "differ, but only by RPBE's"}, "clean": {"rev-vdW-DF2": -4.57, "r²SCAN+rVV10": -5.2, "optB88-vdW": -4.14, "RPBE": -3.38}}, "rise_from_the_clean_face_eV": {"rev-vdW-DF2": 3.6, "r²SCAN+rVV10": 3.98, "optB88-vdW": 3.27, "RPBE": 3.45, "range": "0.71 eV, 20% of their mean size (0.71 eV without RPBE)", "signs": "agree"}, "in_rev-vdW-DF2": {"bonded": "Si to 3 Ru; H to 1 Ru", "bonded_on_the_clean_face": "Si to 3 Ru (×2); H to 1 Ru (×3)", "bonds_to_the_slab_Å": {"Si1–Ru(s)": [2.45, 2.52, 2.94], "H3–Ru(s)": [1.75]}, "own_bonds_Å": {"Si1–H2": 1.5, "Si1–H3": 1.69, "Si1–Si4": 2.37, "Si4–H5": 1.49, "Si4–H6": 1.49, "Si4–H7": 1.49}, "bader_charge_e": 0.37, "bader_charges_e": {"Si1": 1.13, "H2": -0.59, "H3": -0.43, "Si4": 2.13, "H5": -0.62, "H6": -0.61, "H7": -0.64}, "work_function_eV": {"the_layer_alone": 6.48, "with_it": 5.85}, "wavenumbers_cm-1": "54 76 129 189 208 240 421 442 493 515 617 726 828 903 920 1195 1496 2095 2147 2173 2192", "to_the_nearest_spectators_Å": ["H6–O(l) 2.69", "H3–O(l) 2.81", "Si1–O(l) 2.97"], "structure_Å": "Si1 0.00 0.00 2.03; H2 -0.95 -0.86 2.80; H3 -1.08 1.23 1.62; Si4 1.42 1.02 3.63; H5 2.74 0.32 3.62; H6 1.56 2.48 3.37; H7 0.73 0.78 4.93; Ru(s) 0.48 -1.26 -0.02; Ru(s) -0.89 1.01 -0.10; Ru(s) 1.78 0.97 -0.11; O(l) 1.76 4.07 1.20; O(l) -0.90 4.00 1.23; O(l) 0.47 -2.81 1.21"}, "doubts": ["Some of these results are doubtful; see the notes after them."], "notes_on_the_results": {"doubts": ["In rev-vdW-DF2 1 of 2 starts of SiH3SiH2* on the clean face didn't stay as they were. The lowest of those became SiH2SiH2* + H*, 0.40 eV below the given state, which may be short-lived."]}, "run_times": ["a search for a fragment's layers with the learned potential PET-MAD (82 atoms): 707 s on 16 vCPUs (AMD EPYC).", "anneals by molecular dynamics, and relaxations with a learned potential, and not DFT (76 atoms): 113 s on one shared H100.", "relaxations with a learned potential, and not DFT, 2 runs (76 to 83 atoms): 1 to 2 s each on one shared H100.", "rev-vdW-DF2 relaxation of a slab in our DFT code, 9 runs (76 to 83 atoms): 34 to 188 s each on 16 vCPUs (AMD EPYC).", "rev-vdW-DF2 single point on a slab in our DFT code, with a search for lower electronic states, 4 runs (76 to 83 atoms): 18 to 278 s each on 16 vCPUs (AMD EPYC).", "a search for a fragment's poses with the learned potential PET-MAD (71 atoms): 113 s on 16 vCPUs (AMD EPYC).", "a search for a fragment's poses among spectators with the learned potential PET-MAD (83 atoms): 178 s on 16 vCPUs (AMD EPYC).", "r²SCAN+rVV10 single point on a slab in our DFT code, with a search for lower electronic states, 2 runs (76 to 83 atoms): 140 to 155 s each on 16 vCPUs (AMD EPYC).", "optB88-vdW single point on a slab in our DFT code, with a search for lower electronic states, 2 runs (76 to 83 atoms): 57 to 64 s each on 16 vCPUs (AMD EPYC).", "RPBE single point on a slab in our DFT code, with a search for lower electronic states, 2 runs (76 to 83 atoms): 37 to 38 s each on 16 vCPUs (AMD EPYC).", "rev-vdW-DF2 force constants of an adsorbate by finite differences in our DFT code, 2 runs (83 atoms): 218 to 291 s each on 16 vCPUs (AMD EPYC)."]}